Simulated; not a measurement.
{"formula": "Sc2Mn3Co", "space_group": "Cmcm", "property": "magnetic moments under pressure", "method": {"name": "r²SCAN, from cells of slightly less and more volume with the shape and atoms relaxed, at 0 K", "program": "dft", "known_error": "In our tests of r²SCAN on three strongly magnetic metals, the net moment's fall with pressure was within 12% of the measured one in two of them, but three times too small in YFe₂, and in 29 crystals whose d ln m/d ln V was 1 or more, another meta-GGA found no magnetic order in half, and typically differed by a factor of two in the rest."}, "notes": ["r²SCAN can give V, Cr or Mn moments that are too large, or that the real metal lacks, and may then make it far too soft. In one test, on ten metals in which a third or more of the atoms were of those elements and had at least 1 μB, three bulk moduli were 24 to 43% below the measured ones, and the rest within 18%.", "The remaining notes are on the crystal's structure and ground state.", "r²SCAN puts the magnetic metals Cr, Fe and Co too low in energy beside many of their compounds, so one that has been made can seem unstable, most of all where that element is among its competing phases.", "A non-collinear magnetic order, of which none was calculated, may be lower.", "r²SCAN can give a metal moments that are too large, or that the real one lacks, and can choose the wrong order.", "r²SCAN's large moments on Mn made several metals' volumes over 5% too large in our tests."], "caution": "The crystal's structure or ground state is in some doubt; see the notes after the results.", "values": {"log_moment_slope_with_log_volume": 1.23, "hydrostatic_bulk_modulus_GPa": 84.3}, "structure": {"cell": {"a": 5.262, "b": 8.579, "c": 8.326}, "sites": [["Sc", "8f", 0, 0.3337, 0.0614], ["Mn", "4c", 0, 0.8277, 0.25], ["Mn", "8g", 0.2458, 0.079, 0.25], ["Co", "4a", 0, 0, 0]], "relaxed_in": "r²SCAN", "starting_structure": "a calculated one from the Open Quantum Materials Database"}, "ground_state": {"method": "r²SCAN", "program": "dft", "energy_above_hull_meV_per_atom": 33, "magnetic_order": "ferrimagnetic", "kind_of_order_is_decided_in_this_method": false}, "notes_on_the_results": {"notes": ["With 2% less and more volume (steps of 0.02 in ln V), and the shape and atoms relaxed, in the same magnetic order, the pressure changes by +1.75 and −1.62 GPa, which is a bulk modulus of 84.3 GPa. Each 1% of volume changes a by 0.34%, b by 0.38% and c by 0.28%.", "The integral of the spin density's size, which is 2.08 μB per atom, changes by −2.49% when squeezed and by +2.42% when stretched, so d ln m/d ln V is 1.23. The net moment changes by −0.008 and +0.011 μB per formula unit.", "The remaining notes are on the crystal's structure and ground state.", "The crystal's relaxation began in space group P6_3/mmc with 12 atoms in the primitive cell, and didn't keep that symmetry.", "The magnetic order is undecided, since the runs disagree on how the lowest states rank."]}, "run_times": {"this_property": ["r²SCAN relaxation in a fixed cell, 6 runs (12 atoms, 500 k-points, spin-polarised): from 36 s (1 step) to 77 s (4 steps) on 16 vCPUs (AMD EPYC), summing to 5.8 min."]}}